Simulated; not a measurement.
{"property": "migration barrier of a dopant or an impurity", "host": "SrTiO3", "host_structure": "tetragonal", "guest": "Pd", "defect": "interstitial Pd", "charge": 2, "unpaired_electrons": 0, "choice_of_charge": "A rough first look in r²SCAN tried the charges +2, +1 and 0. This one was taken as the lowest of those over part of the gap. It needn't be the stable one at a given Fermi level.", "definition": "The highest point of the lowest path that was found on which the guest can travel without end in at least one direction, counted from the defect's lowest form (a form is a relaxed local minimum), at a fixed charge and spin. As for diffusion in equilibrium, the path needn't pass through that form, though a guest that starts there has to get out of it first. The guest may take a host atom's site while that atom stays beside it (within 3.3 Å for the lowest form, unless the path has a lower one, and about 4.7 Å on the way, or 0.3 Å more in the larger cell). It leaves out the energy to form the defect, and any trapping at others.", "method": "Plane-wave PAW DFT in our DFT code, on the host's r²SCAN lattice, with the supercell fixed and all atoms free. Forms were relaxed from many starts and joined by climbing-image elastic bands, in r²SCAN at 420 eV, in 80 sites with one mean-value k-point. The search then went on from its low forms and hops in 270 sites with one mean-value k-point. In all it took 134 relaxations and 106 bands in r²SCAN. r²SCAN's barrier is from single points on the deciding structures, at 520 eV with 2×2×2 k-points. HSE06's adds to each of those the change from r²SCAN to HSE06 in the 80-site cell, where both relaxed the forms and the bands. HSE06 had no search of its own. The barrier has no spin polarisation. Single points at 420 eV, with the searches' k-points, then tested the lowest form and the highest saddle against r²SCAN's triplet and, if that lay under 2.5 eV above, against a start with opposite spins. Warnings about magnetism can come from those. A charged cell has a uniform background, and no correction, which would nearly cancel in a barrier. There is no zero-point, thermal, spin–orbit or added dispersion term.", "known_errors": "Against measured barriers of interstitials, r²SCAN missed 13 in covalent semiconductors, mostly silicon, by 0.11 eV on average (at worst 0.75 too low); 5 of H, Li and He in TiO₂, SnO₂ and In₂O₃ by 0.42 eV on average (at worst 1.15 too low); and 10 loosely measured ones, most in nitrides, by 0.43 eV on average (at worst 1.15 too low). HSE06 did about as well. None was of a halogen or in HfO₂, ZrO₂ or Al₂O₃, and a measured barrier can include trapping or be along a harder direction. The search can miss a lower form or path. A second one, with other random starts and twice the effort, moved 3 of 97 barriers by over 0.1 eV. VASP, on the same structures, came within 0.02 eV of 18 r²SCAN barriers of closed-shell defects in hosts with a gap, on average, and 0.11 at worst.", "migration_barrier_eV": {"r2SCAN": 3.0, "HSE06": 3.1}, "r2SCAN_barrier_is_for_travel": "in all three dimensions, to within about 0.05 eV", "directions": {"about": "These are r²SCAN's as relaxed, and those by extent count from form A. Directions and planes are in the conventional cell, and stand for their equivalents, which together may span more dimensions than one path does. All but the lowest had a lighter search, and so are upper bounds.", "r2SCAN_barriers_by_extent_of_travel_eV": {"within the (1 -1 0) plane": 3.0, "in all three dimensions": 3.0}}, "path": {"about": "Structures and energies here are r²SCAN's as relaxed, before the final single points, and energies count from form A. A letter stands for all of a form's copies by symmetry, and a hop may be taken either way. Up to five of the lowest forms are listed, with those on the path. Other atoms than those named may lie well off their sites.", "forms": {"A": {"r2SCAN_energy_eV": 0.0, "is": "Pd between the sites. Nearest to the guest are 4 O at 2.00 to 2.01 Å."}, "B": {"r2SCAN_energy_eV": 0.04, "is": "Pd between the sites. Nearest to the guest are 4 O at 2.01 Å."}, "C": {"r2SCAN_energy_eV": 0.08, "is": "Pd between the sites. Nearest to the guest are 4 O at 2.01 Å."}, "D": {"r2SCAN_energy_eV": 0.09, "is": "Pd between the sites. Nearest to the guest are 4 O at 2.01 Å."}, "E": {"r2SCAN_energy_eV": 2.54, "is": "Pd between the sites. Nearest to the guest are 4 O at 1.94 to 2.07 Å and 1 Ti at 2.41 Å."}}, "hops": [{"hop": 1, "between": ["C", "A"], "largest_moves": "Pd by 2.8 Å", "r2SCAN_energies_along_it_eV": [0.08, 0.12, 2.41, 2.67, 3.0, 2.62, 0.95, 0.05, 0.0], "is_the_highest": true, "its_moments_or_occupations_change_on_the_way": true}], "a_sequence_of_hops_that_repeats": [1, 1], "at_the_highest_saddle": "Nearest to the guest are 3 O at 1.92 to 2.02 Å and 1 Sr at 2.30 Å."}, "r2SCAN_as_relaxed_by_sites_in_the_supercell_eV": {"80": 3.04, "270": 3.0, "80, for the larger cell's form and saddle": 3.23}, "structures": {"about": "The cells are the host's r²SCAN ones. The atoms are those within 4.5 Å of the guest, in Å from it, as r²SCAN relaxed them. The saddle needn't lie beside the lowest form.", "space_group": "I4/mcm (140)", "conventional_cell_ang": [[5.518, 0.0, 0.0], [0.0, 5.518, 0.0], [0.0, 0.0, 7.827]], "supercell_ang": [[-16.554, 0.0, 0.0], [0.0, 16.554, 0.0], [8.277, -8.277, -11.741]], "lowest_form": ["Pd 0.00 0.00 0.00", "O 1.42 -1.41 0.13", "O -1.42 1.42 -0.09", "O -1.41 -1.43 0.00", "O 1.43 1.41 0.04", "Sr 0.01 0.01 2.57", "Sr 0.05 -0.03 -2.59", "Ti -2.85 -0.01 -0.07", "Ti 0.03 2.86 -0.07", "Ti 0.02 -2.87 -0.09", "Ti 2.88 -0.01 -0.09", "O 2.66 -0.07 -1.96", "O -2.63 0.05 2.00", "O 0.10 -2.68 -1.96", "O -0.06 2.66 2.00", "O 0.10 2.79 -1.96", "O -2.81 -0.07 -1.95", "O -0.07 -2.82 2.00", "O 2.84 0.05 2.00", "Sr -2.73 2.75 1.93", "Sr -2.73 -2.76 1.94", "O -4.13 1.36 0.04", "O -1.35 4.13 0.00", "O -4.13 -1.38 0.13", "O 1.38 4.13 0.12", "Sr 2.77 2.75 1.94", "O -1.35 -4.15 -0.11", "O 1.39 -4.14 0.02", "Sr 2.77 -2.75 1.95", "O 4.14 -1.39 -0.01", "O 4.15 1.35 -0.11", "Sr -2.73 2.75 -2.04", "O -1.40 1.40 -3.90", "Sr -2.73 -2.76 -2.03", "Sr 2.78 2.75 -2.03", "O 1.43 -1.43 3.92", "Sr 2.78 -2.76 -2.03", "O -1.39 -1.41 -3.99", "O 1.42 1.38 4.01", "O 1.41 1.39 -4.02", "O -1.37 -1.41 4.03"], "highest_saddle": ["Pd 0.00 0.00 0.00", "O 0.83 -0.94 1.45", "O 0.52 1.75 0.84", "O -0.57 -1.74 -0.85", "Sr -1.11 1.08 -1.71", "O 2.17 0.62 -1.07", "O -2.17 -0.68 1.14", "Ti 2.26 0.76 1.07", "Ti -0.77 -2.27 1.08", "Sr -0.73 0.72 2.96", "Sr 2.09 -2.11 -1.06", "O 0.55 -0.56 -3.08", "O -2.21 2.14 0.89", "Ti -3.43 0.68 0.87", "Ti 2.03 0.72 -2.95", "Ti -0.78 3.50 0.85", "O -3.48 0.67 -1.05", "O 3.55 -0.55 1.02", "O -0.82 3.49 -1.08", "Ti -0.72 -2.02 -3.07", "O 2.17 0.93 2.92", "O 0.67 2.18 -2.99", "O 0.48 -3.62 0.89", "O -2.21 -0.67 -3.09", "O -0.89 -2.34 2.95", "O 3.29 2.24 0.86", "O -2.21 -3.39 0.74", "Sr 2.03 3.47 -1.09", "Sr -3.49 -2.01 -1.07", "Sr 2.15 -2.14 3.00", "O 0.68 -3.34 -2.86", "O -0.69 3.36 2.87", "O -2.23 2.18 -3.22"]}, "warnings_in_any_run_including_those_set_aside": {"cutoff_below_recommended": "The cutoff of 420 eV is below the recommended 500 eV.", "changed_orbitals": "An atom's p, d or f electrons moved to other orbitals or atoms between two SCF runs.", "lost_moment": "An atom or the cell lost its initial magnetic moment.", "neb_electronic_states": "The barrier may be based on energies from two different electronic states.", "neb_end_point": "The first end point is at least 0.035 eV higher than another geometry on the same side of the energy maximum, so the barrier from this end point is underestimated.", "barrier_in_doubt": "The path is highest at an end point, so it has no barrier, to the accuracy of force_tolerance."}, "run_times": ["a first look at one charge, with several r²SCAN relaxations side by side, in our DFT code (81 atoms): 335 s on 16 vCPUs (AMD EPYC).", "a stretch of the search, which is many r²SCAN relaxations and elastic bands, in our DFT code, 9 runs (81 to 271 atoms): 1,135 to 8,098 s each on 16 vCPUs (AMD EPYC).", "r²SCAN single point, in our DFT code, 2 runs (81 atoms): 12 to 36 s each on 16 vCPUs (AMD EPYC).", "r²SCAN single point, at the higher cutoff and on the finer mesh, in our DFT code, 6 runs (271 atoms): 383 to 491 s each on 16 vCPUs (AMD EPYC).", "relaxations in r²SCAN and then in HSE06, in our DFT code, 3 runs (81 atoms): 78 to 89 s each on 16 vCPUs (AMD EPYC).", "elastic bands in r²SCAN and then in HSE06, with their ends' relaxations, in our DFT code, 3 runs (81 atoms): 570 to 1,076 s each on 16 vCPUs (AMD EPYC).", "HSE06 single point, in our DFT code (81 atoms): 44 s on 16 vCPUs (AMD EPYC).", "r²SCAN single points that test a closed shell against spin-polarised states, in our DFT code (271 atoms): 767 s on 16 vCPUs (AMD EPYC).", "r²SCAN and HSE06 single points that test a closed shell against spin-polarised states, in our DFT code, 2 runs (81 atoms): 194 to 235 s each on 16 vCPUs (AMD EPYC)."]}